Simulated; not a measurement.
{"material": "amorphous SiO₂/largely crystalline HfO₂ with an oxide layer of 75% Li and 25% Ga", "family": "dipole layers between amorphous silica and largely crystalline hafnia", "design": {"dopant": "Li", "codopant": "Ga", "share": 25}, "added_cations_1e14_per_cm2": {"Ga": 1.81, "Li": 5.44}, "method": "Learned potentials made this structure. NEP89 quenched the two films, and PET-MAD relaxed them, and then, with every mass set to 25 u, melted the middle of the stack at 5000 K, held it at 3200 K for 4.5 ps, cooled it to 1400 K in 9 ps and then to 100 K, and relaxed it. r²SCAN at 500 eV (PAW, Γ point, dipole correction) then relaxed it for up to 12 steps, towards 0.12 eV/Å. Atoms tagged 0 stayed where the potentials put them, and those tagged 2 moved as one body. The undoped stacks' and crystalline oxides' values were calculated beforehand in the DFT code, with the same PAW files. A threshold shift is the vacuum step of a blank, which is the same stack with a layer of HfO₂, less this stack's.", "check_against_measurements": "This method missed its check: for six elements, differences between mean shifts were 0.32 V off, where 0.25 was allowed and predicting no change gives 0.44. That supports a large change's direction, and not its size. The other quantities are unchecked. No measured shift was compared for Ga. No measured shift was compared for Li.", "limits": "There is no silicon channel, gate metal or fixed charge, and the layer was put at the interface by hand. The potentials have no explicit long-range electrostatics. PET-MAD's energies favour large dipoles more than r²SCAN's do, so it probably exaggerates differences between layers. The slab's free faces can set its gap. The melt's height is fixed by an assumed volume for each oxide, which the added thickness mostly repeats.", "note": "This is one small glass. Its step scatters from glass to glass by 0.6 to 1.2 V, depending on the layer, so only the mean of many is a prediction. A state's shares are as the DFT code divides it among the atoms, and another division would give other shares.", "zero_of_the_shifts": "The blank only adds HfO₂ to HfO₂, which should shift nothing, yet its vacuum step lies 0.26 ± 0.05 V from that of the stack with no layer, for an unknown cause. So the zero of these shifts is unsure by about that much, and those from the blank were mostly more negative than the measured ones.", "threshold_shift_of_all_cells_V": {"mean": -0.715, "standard_error": 0.075, "cells": 126, "mean_from_the_stack_with_no_layer": -0.449}, "r2SCAN": {"vacuum_step_hafnia_less_silica_eV": -0.542, "slab_gap_eV": 4.224, "highest_filled_state_shares": {"O": 0.96, "Si": 0.02, "Hf": 0.01, "Li": 0.0, "Ga": 0.0}, "lowest_empty_state_shares": {"O": 0.45, "Si": 0.07, "Hf": 0.47, "Li": 0.01, "Ga": 0.0}, "threshold_shift_V": -1.154, "largest_force_left_eV_per_angstrom": 0.077, "dopants": {"Ga": {"effective_coordination_number": 3.86, "oxygen_bond_angstrom": 1.84, "share_of_its_oxygens_on_Si": 0.57, "share_of_its_oxygens_on_Hf": 0.43}, "Li": {"effective_coordination_number": 2.58, "oxygen_bond_angstrom": 1.956, "share_of_its_oxygens_on_Si": 0.53, "share_of_its_oxygens_on_Hf": 0.67}}, "Si_O_Si_bridges": 40, "oxygens_on_one_Si": 16, "O_O_bonds": 0}, "structure_from_the_learned_potentials": {"cell_angstrom": [10.5, 10.5, 28.0], "elements": "O O O O O Si Si O O O O O O O Si O O Si O O O Si Si Si Si O O Si O O O Si O Si O O O O O O O Si O O O Si O Si O O Si Si O O Si O Si O O Si Si O O O Si O Si O O Si O Si O O O O Hf Hf O Hf Hf O O O O O O O O Hf O O Hf Hf O Hf O Hf Hf O O O Hf O Hf Hf O Hf O Hf O O O O Hf O Hf Hf O Hf O Hf O Hf O O O O O O O O O O O O O O O Hf Hf Hf O O O Li Li Li O O Ga Li Li O O Ga O Li", "tags": "00010000110000011110000101110100111110010010011010111110110100111001111021121221221111122221212221111121122211212212122211121112221211222121211211111111111111", "positions_angstrom": [[8.595, 2.858, 5.328], [7.49, 2.323, 7.639], [4.572, 2.184, 7.923], [5.465, 4.825, 11.907], [8.938, 7.068, 8.58], [7.246, 3.088, 6.23], [4.482, 1.883, 6.334], [7.182, 4.684, 6.512], [9.416, 3.886, 14.254], [4.932, 0.088, 9.578], [0.291, 10.341, 7.993], [3.583, 8.041, 5.877], [9.866, 8.601, 6.287], [5.073, 6.066, 6.441], [10.054, 2.414, 5.931], [7.565, 7.357, 14.946], [3.076, 6.342, 12.028], [4.399, 1.692, 9.42], [5.102, 2.685, 10.421], [5.875, 2.416, 5.65], [7.478, 7.368, 6.478], [3.532, 6.531, 6.481], [8.811, 2.454, 8.561], [3.61, 7.205, 13.33], [6.568, 6.095, 7.015], [8.521, 4.214, 9.17], [2.832, 1.157, 9.543], [7.49, 0.451, 15.206], [2.935, 6.519, 8.001], [3.55, 4.714, 9.866], [10.207, 0.818, 5.593], [3.209, 9.513, 6.464], [8.69, 9.907, 15.294], [1.895, 8.967, 11.948], [0.998, 10.185, 12.412], [2.502, 0.911, 14.181], [9.026, 1.188, 9.52], [2.65, 5.409, 5.667], [6.499, 6.269, 8.636], [9.145, 8.155, 12.783], [4.184, 0.282, 6.089], [2.167, 3.931, 6.208], [1.228, 5.82, 9.93], [8.343, 9.506, 8.105], [10.048, 2.59, 7.541], [8.079, 5.849, 9.329], [7.052, 1.004, 16.722], [9.527, 10.202, 9.003], [7.88, 1.788, 14.376], [0.786, 3.398, 5.504], [4.334, 4.001, 11.141], [1.034, 0.298, 13.938], [2.777, 9.194, 10.61], [2.982, 8.675, 13.12], [1.485, 6.178, 11.516], [2.064, 4.099, 7.842], [3.325, 10.096, 9.45], [0.961, 7.701, 11.647], [1.741, 9.798, 5.869], [9.42, 2.347, 14.652], [8.673, 8.107, 7.311], [3.147, 9.31, 8.066], [0.628, 5.164, 12.344], [5.25, 7.505, 13.53], [5.987, 7.067, 15.024], [3.262, 2.797, 5.803], [2.335, 5.307, 8.913], [8.176, 6.574, 10.817], [5.33, 7.851, 16.349], [8.523, 8.227, 11.299], [9.498, 9.209, 10.305], [0.245, 10.005, 6.403], [3.789, 2.704, 22.605], [10.105, 2.864, 18.976], [4.577, 3.047, 14.78], [1.348, 2.704, 22.665], [5.72, 2.599, 17.135], [2.497, 4.453, 22.24], [8.997, 7.953, 20.651], [0.895, 9.608, 17.263], [10.408, 6.202, 21.141], [9.038, 9.708, 22.601], [3.248, 3.259, 12.078], [7.305, 3.533, 17.769], [4.771, 6.276, 19.001], [0.699, 9.625, 15.052], [2.105, 7.971, 17.001], [9.037, 2.707, 22.604], [6.596, 2.705, 22.658], [2.496, 0.953, 22.239], [6.277, 0.956, 20.84], [2.36, 2.824, 18.761], [7.743, 4.455, 22.232], [3.378, 4.606, 18.671], [1.347, 9.701, 22.664], [10.41, 2.705, 21.135], [9.0, 0.961, 20.647], [0.737, 2.896, 17.358], [3.244, 0.971, 18.591], [2.311, 9.656, 18.817], [10.12, 9.642, 18.887], [10.428, 1.463, 13.75], [2.496, 7.952, 22.241], [4.492, 0.867, 17.026], [0.784, 6.315, 17.197], [5.158, 6.205, 21.131], [6.272, 4.456, 20.841], [7.744, 7.954, 22.233], [7.419, 9.336, 18.132], [3.648, 4.725, 15.421], [3.749, 0.956, 20.653], [9.934, 7.98, 16.913], [6.596, 6.206, 22.657], [3.79, 9.708, 22.611], [8.725, 7.958, 18.577], [3.748, 7.959, 20.654], [3.446, 7.897, 18.599], [7.746, 0.956, 22.231], [1.025, 0.954, 20.849], [10.412, 9.703, 21.134], [7.681, 6.277, 18.287], [8.766, 4.576, 18.538], [4.672, 4.38, 17.152], [5.159, 2.705, 21.132], [9.861, 2.046, 16.184], [0.226, 6.441, 15.082], [2.133, 4.654, 16.921], [1.023, 4.456, 20.854], [1.349, 6.202, 22.672], [3.792, 6.205, 22.608], [5.646, 5.496, 15.087], [6.597, 9.706, 22.659], [4.832, 9.512, 18.838], [2.224, 6.25, 18.833], [8.994, 4.461, 20.648], [3.745, 4.459, 20.651], [9.038, 6.204, 22.612], [4.935, 2.548, 18.978], [1.025, 7.949, 20.852], [5.831, 9.741, 17.034], [5.158, 9.706, 21.135], [9.428, 8.109, 14.745], [6.152, 10.107, 14.863], [6.274, 7.956, 20.842], [1.962, 3.824, 14.556], [6.157, 9.238, 13.088], [6.007, 4.163, 13.646], [8.643, 0.55, 18.749], [1.616, 0.995, 17.217], [7.034, 8.835, 11.347], [0.43, 4.864, 14.1], [6.537, 9.697, 9.834], [6.028, 5.827, 17.626], [10.087, 4.632, 17.038], [3.124, 6.472, 14.654], [3.068, 2.524, 13.702], [10.164, 6.304, 18.99], [6.27, 6.475, 11.707]]}, "structure_after_r2SCAN": {"cell_angstrom": [10.5, 10.5, 28.0], "elements": "O O O O O Si Si O O O O O O O Si O O Si O O O Si Si Si Si O O Si O O O Si O Si O O O O O O O Si O O O Si O Si O O Si Si O O Si O Si O O Si Si O O O Si O Si O O Si O Si O O O O Hf Hf O Hf Hf O O O O O O O O Hf O O Hf Hf O Hf O Hf Hf O O O Hf O Hf Hf O Hf O Hf O O O O Hf O Hf Hf O Hf O Hf O Hf O O O O O O O O O O O O O O O Hf Hf Hf O O O Li Li Li O O Ga Li Li O O Ga O Li", "tags": "00010000110000011110000101110100111110010010011010111110110100111001111021121221221111122221212221111121122211212212122211121112221211222121211211111111111111", "positions_angstrom": [[8.595, 2.858, 5.328], [7.49, 2.323, 7.639], [4.572, 2.184, 7.923], [5.263, 4.797, 12.009], [8.938, 7.068, 8.58], [7.246, 3.088, 6.23], [4.482, 1.883, 6.334], [7.182, 4.684, 6.512], [8.897, 3.916, 14.021], [4.742, 0.104, 9.674], [0.291, 10.341, 7.993], [3.583, 8.041, 5.877], [9.866, 8.601, 6.287], [5.073, 6.066, 6.441], [10.054, 2.414, 5.931], [7.079, 7.356, 14.765], [2.738, 6.334, 12.006], [4.286, 1.718, 9.414], [4.97, 2.684, 10.45], [5.875, 2.416, 5.65], [7.478, 7.368, 6.478], [3.532, 6.531, 6.481], [8.811, 2.454, 8.561], [3.211, 7.289, 13.253], [6.568, 6.095, 7.015], [8.507, 4.213, 9.168], [2.697, 1.246, 9.407], [6.852, 0.526, 15.097], [2.935, 6.519, 8.001], [3.48, 4.718, 9.912], [10.207, 0.818, 5.593], [3.209, 9.513, 6.464], [8.06, 9.984, 15.243], [1.51, 9.046, 11.852], [0.596, 10.238, 12.345], [1.907, 1.01, 14.212], [9.034, 1.191, 9.511], [2.65, 5.409, 5.667], [6.499, 6.269, 8.636], [8.888, 8.238, 12.74], [4.184, 0.282, 6.089], [2.167, 3.931, 6.208], [1.136, 5.815, 9.831], [8.343, 9.506, 8.105], [10.048, 2.59, 7.541], [8.067, 5.848, 9.325], [6.304, 1.1, 16.566], [9.527, 10.202, 9.003], [7.27, 1.844, 14.221], [0.786, 3.398, 5.504], [4.183, 3.96, 11.203], [0.482, 0.348, 13.867], [2.347, 9.346, 10.5], [2.639, 8.769, 12.98], [1.184, 6.199, 11.423], [2.064, 4.099, 7.842], [3.133, 10.165, 9.423], [0.665, 7.725, 11.529], [1.741, 9.798, 5.869], [8.822, 2.386, 14.472], [8.673, 8.107, 7.311], [3.147, 9.31, 8.066], [0.219, 5.225, 12.186], [4.845, 7.523, 13.408], [5.508, 7.084, 14.92], [3.262, 2.797, 5.803], [2.335, 5.307, 8.913], [8.105, 6.57, 10.806], [4.842, 7.899, 16.197], [8.355, 8.243, 11.229], [9.398, 9.22, 10.298], [0.245, 10.005, 6.403], [2.901, 2.802, 22.518], [9.244, 2.927, 18.881], [4.021, 3.083, 14.924], [0.459, 2.801, 22.579], [4.926, 2.695, 16.975], [1.608, 4.55, 22.153], [8.109, 8.05, 20.564], [0.128, 9.707, 17.227], [9.52, 6.3, 21.054], [8.149, 9.805, 22.515], [3.077, 3.178, 12.085], [6.531, 3.568, 17.669], [3.94, 6.398, 18.929], [0.096, 9.68, 14.962], [1.342, 8.065, 16.937], [8.149, 2.805, 22.517], [5.707, 2.802, 22.572], [1.607, 1.05, 22.152], [5.388, 1.053, 20.754], [1.523, 2.918, 18.69], [6.854, 4.552, 22.146], [2.602, 4.665, 18.564], [0.459, 9.799, 22.577], [9.522, 2.802, 21.048], [8.111, 1.058, 20.561], [-0.062, 2.988, 17.316], [2.464, 1.079, 18.484], [1.492, 9.768, 18.766], [9.296, 9.74, 18.799], [9.829, 1.454, 13.612], [1.608, 8.049, 22.154], [3.745, 0.944, 16.932], [0.038, 6.369, 17.134], [4.27, 6.303, 21.044], [5.384, 4.553, 20.755], [6.855, 8.051, 22.146], [6.644, 9.45, 18.034], [3.032, 4.868, 15.342], [2.861, 1.053, 20.567], [9.214, 8.036, 16.837], [5.708, 6.303, 22.57], [2.901, 9.805, 22.524], [7.936, 8.041, 18.476], [2.859, 8.056, 20.568], [2.62, 7.999, 18.549], [6.858, 1.053, 22.144], [0.136, 1.051, 20.763], [9.523, 9.8, 21.048], [6.88, 6.378, 18.152], [7.936, 4.664, 18.438], [3.966, 4.554, 17.101], [4.27, 2.802, 21.046], [9.19, 2.138, 16.022], [-0.348, 6.473, 14.987], [1.404, 4.718, 16.77], [0.134, 4.553, 20.767], [0.461, 6.3, 22.585], [2.904, 6.303, 22.521], [5.105, 5.528, 15.026], [5.709, 9.803, 22.572], [4.022, 9.57, 18.691], [1.41, 6.296, 18.737], [8.106, 4.558, 20.562], [2.857, 4.556, 20.564], [8.149, 6.302, 22.526], [4.062, 2.675, 18.857], [0.136, 8.046, 20.766], [5.097, 9.825, 16.889], [4.27, 9.803, 21.049], [8.91, 8.196, 14.697], [5.545, 10.162, 14.688], [5.386, 8.053, 20.756], [1.491, 3.958, 14.332], [5.817, 9.224, 12.944], [5.646, 4.14, 13.767], [7.811, 0.655, 18.659], [0.849, 1.088, 17.136], [6.848, 8.803, 11.207], [-0.109, 4.943, 13.934], [6.38, 9.707, 9.735], [5.192, 6.078, 17.529], [9.313, 4.716, 16.973], [2.65, 6.656, 14.604], [2.606, 2.558, 13.702], [9.338, 6.395, 18.915], [6.126, 6.408, 11.78]]}, "run_times": ["melt and quench of 2 cells with the learned potential PET-MAD, 64 runs (158 atoms): 2,067 to 6,569 s each on 4 vCPUs (AMD EPYC, Intel Xeon).", "r²SCAN relaxation, 126 runs (158 atoms): 96 to 869 s each on 16 vCPUs (AMD EPYC, Intel Xeon).", "HSE06 single point, 4 runs (158 atoms): 362 to 880 s each on 16 vCPUs (AMD EPYC, Intel Xeon)."]}